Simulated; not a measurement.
{"material": "amorphous Ta₂O₅", "defect": "interstitial F", "method": "These results are calculated by density functional theory, in the hybrid HSE06 unless a key names another functional. The film is modelled by 6 periodic cells, with no surface, which were chosen from 8 for a low energy and a wide gap. First the learned potential PET-MAD-S 1.6 quenched them from the melt at about 70 K/ps, with springs to keep hot anions from pairing. r²SCAN then aged each by keeping whichever of over 100 local disturbances lowered it, and r²SCAN+rVV10 relaxed it to zero stress. Plain r²SCAN then relaxed its atoms once more. Each site is a random hollow of a cell. The film only relaxes about the defect, and isn't melted or annealed with it, so an impurity that was there during growth may be bonded otherwise. The search can move the defect by a bond or more, and to another place at each charge. Our plane-wave PAW DFT code relaxed each charge at fixed volume and spin, first in r²SCAN (500 eV) from distorted starts and from the neighbouring charges' structures, and then in HSE06 (450 eV) from the best of those, at Γ. Spin–orbit coupling and zero-point motion are left out. Charged cells have Kumagai and Oba's correction, and vertical levels that of Gake et al., both in our own code, with the film's dielectric constants from perturbation theory in r²SCAN, at Γ in one to three of its cells.", "known_error": "In our tests, mostly on vacancies, H and main-group guests in oxides and nitrides, a site's thermodynamic level in HSE06 moved by 0.05 eV in VASP at the same structures (root mean square), by 0.2 in a cell four times as large, and by 0.2 with 60% more starts, which moved a mean of six sites by 0.1. Most hardly moved, and a few by 1 eV or more. Those starts moved HSE06's vertical levels by 0.4 eV, and formation energies in both HSE06 and r²SCAN by 0.2, apart from two sites in Si₃N₄. Where we compared them, HSE06's gaps of such cells lay from about 1.5 eV under measured ones (SiO₂ and AlN) to about 1 over (Nb₂O₅), so whether a level near an edge is in a real film's gap isn't settled.", "check_against_measurements": "In HSE06, eleven vertical levels in amorphous oxides were 0.9 eV from measured absorption, photoemission and detrapping energies (root mean square), which misses our bar of 0.6, though an absorption also has the attraction that these leave out. The error in a change was 1.2 eV, against 2.1 for predicting none. HSE06's thermodynamic levels in two silicate glasses failed against redox potentials in melts: under 80% of pairs were in order, and changes were worse than predicting none. A melt compensates each charge and these cells don't, and the errors follow the defect's charge, by about 1 eV for each unit.", "definitions": "A level is the Fermi level at which two relaxed charges are equal in energy, whatever barrier lies between them. A vertical level keeps the atoms of its first charge, and has no attraction between electron and hole. Each method's edges are its own highest filled and lowest empty levels of the same cell with nothing added. They can be tail states, and they and the film's own traps can lie on the miscoordinated atoms that a fast quench leaves. U is the level at which a charge gains an electron less that at which it loses one. It is given only at sites where every carrier is on or beside the defect, so its mean needn't be the difference of the mean levels. A carrier counts as spread if under about half of it lies in a sphere of 15 atoms' volume. So small a cell can't hold a shallow, hydrogen-like state. A state with no unpaired electron is spin-restricted. Each method has its own state of each charge, which is the lowest that it found, except that one with a spread carrier has to be 0.7 eV lower to count, and one with a carrier trapped elsewhere 0.5 eV. Charges that weren't tried can be lower, as the film itself can trap further carriers. A bond is any contact within 0.45 Å of the covalent radii's sum that no third atom bridges at over 80°. Formation energies have the Fermi level at the method's own valence edge, and exchange atoms with F₂ molecules. They leave out what the glass itself gained, where undoing the defect shows a gain. An atom's spin or share is that in its Voronoi cell.", "charges_tried": ["0", "−1"], "site": "5 of 6", "place_angstrom": [8.64, 10.38, 3.81], "the_host_cells_atoms_by_number_of_bonds_in_r2scan": {"O": {"2": 46, "3": 28, "4": 1}, "Ta": {"5": 4, "6": 22, "7": 4}}, "structure_before_relaxing_made_from_the_r2scan_host": {"lattice_angstrom": [[11.188, -0.169, 0.145], [-0.169, 11.082, -0.002], [0.145, -0.003, 11.201]], "positions_angstrom": {"O1": [6.1, 0.51, 3.44], "O2": [3.11, 2.19, 7.35], "O3": [4.38, 4.87, 0.02], "O4": [6.13, 5.09, 5.58], "O5": [0.82, 10.47, 2.0], "O6": [4.6, 9.61, 4.82], "O7": [9.09, 10.78, 1.97], "O8": [0.57, 0.98, 8.39], "O9": [0.73, 4.13, 7.54], "O10": [9.71, 7.68, 3.4], "O11": [3.5, 2.63, 1.59], "O12": [9.59, 8.35, 9.29], "O13": [4.01, 9.97, 1.25], "O14": [8.76, 10.92, 9.41], "O15": [4.6, 9.09, 10.07], "O16": [3.33, 5.51, 2.93], "O17": [3.1, 0.1, 9.02], "O18": [5.71, 1.5, 1.23], "O19": [4.59, 2.23, 10.13], "O20": [6.05, 4.83, 8.09], "O21": [6.39, 0.8, 9.21], "O22": [9.71, 0.14, 6.88], "O23": [9.81, 6.3, 5.38], "O24": [10.11, 3.0, 6.06], "O25": [3.86, 6.84, 5.2], "O26": [0.37, 4.98, 4.87], "O27": [10.15, 3.55, 3.37], "O28": [6.95, 10.17, 12.5], "O29": [2.79, 3.98, 9.33], "O30": [-0.03, 6.55, 7.56], "O31": [8.14, 2.35, 8.05], "O32": [9.14, 8.61, 0.85], "O33": [0.93, 9.66, 8.52], "O34": [7.57, 3.11, 5.21], "O35": [7.09, 9.66, 7.77], "O36": [0.01, 6.6, 10.35], "O37": [0.49, 1.55, 3.14], "O38": [0.89, 6.17, 2.88], "O39": [8.79, 1.08, 3.94], "O40": [1.52, 7.44, 5.15], "O41": [5.89, 5.18, 2.36], "O42": [2.36, 9.25, 3.44], "O43": [8.45, 7.59, 7.0], "O44": [1.82, 1.86, 10.88], "O45": [2.09, 7.64, 9.39], "O46": [1.74, 10.23, 5.74], "O47": [2.69, 7.3, 1.06], "O48": [7.92, 6.28, 9.79], "O49": [4.79, 10.83, 7.16], "O50": [7.19, 0.45, 6.14], "O51": [6.9, 3.79, 10.48], "O52": [0.43, 8.21, 1.3], "O53": [1.65, 4.66, 0.56], "O54": [2.71, 4.32, 5.5], "O55": [5.72, 6.98, 11.16], "O56": [10.16, 5.57, 1.59], "O57": [7.99, 1.14, 0.3], "O58": [3.09, 0.8, 3.71], "O59": [7.5, 2.82, 2.52], "O60": [0.53, 1.07, 5.44], "O61": [8.24, 5.35, 3.58], "O62": [7.25, 9.03, 10.39], "O63": [5.06, 3.07, 3.88], "O64": [3.33, 8.65, 7.23], "O65": [7.87, 9.23, 5.02], "O66": [10.68, -0.37, -0.19], "O67": [5.18, 7.85, 2.11], "O68": [5.91, 7.12, 8.54], "O69": [3.61, 5.64, 7.52], "O70": [5.64, 2.48, 7.24], "O71": [10.62, 9.77, 4.23], "O72": [2.04, 9.85, 10.88], "O73": [10.64, 8.9, 6.71], "O74": [8.71, 4.79, 7.34], "O75": [5.92, 7.94, 6.22], "Ta76": [8.67, 10.23, 11.2], "Ta77": [4.54, 1.67, 2.87], "Ta78": [6.48, 2.0, 10.72], "Ta79": [6.83, 4.14, 3.71], "Ta80": [2.9, 3.38, -0.1], "Ta81": [3.0, 8.69, 5.35], "Ta82": [2.57, 3.99, 7.44], "Ta83": [1.21, 0.3, 10.06], "Ta84": [7.77, 7.99, 8.67], "Ta85": [10.18, 5.46, 3.55], "Ta86": [0.65, 6.26, 0.85], "Ta87": [8.11, 0.46, 7.83], "Ta88": [3.06, 9.19, 9.05], "Ta89": [5.53, 8.94, 0.55], "Ta90": [11.35, 10.69, 7.07], "Ta91": [5.21, 6.3, 6.72], "Ta92": [6.24, 5.57, 9.9], "Ta93": [4.51, 6.12, 1.58], "Ta94": [7.18, 3.6, 6.96], "Ta95": [10.26, 9.18, 2.29], "Ta96": [4.57, 1.22, 8.19], "Ta97": [10.3, 2.02, 4.45], "Ta98": [7.61, 0.88, 2.38], "Ta99": [10.47, 4.8, 6.7], "Ta100": [0.14, 7.77, 8.89], "Ta101": [9.44, 8.26, 5.37], "Ta102": [1.36, 0.01, 3.9], "Ta103": [2.2, 5.79, 4.43], "Ta104": [6.16, 9.85, 5.91], "Ta105": [2.3, 9.15, 1.49], "F106": [8.64, 10.38, 3.81]}}, "gap_in_hse06_ev": 4.89, "gap_in_r2scan_ev": 3.77, "levels": [{"charges": "0/−1", "above_valence_edge_in_hse06_ev": 0.84, "below_conduction_edge_in_hse06_ev": 4.05, "above_valence_edge_in_r2scan_ev": 0.21, "notes_on_hse06": ["Here the spin changes on the atoms beside the F, and hardly on the F itself."]}], "vertical_levels": [{"from_charge": "0", "to_charge": "−1", "above_valence_edge_in_hse06_ev": 2.68, "below_conduction_edge_in_hse06_ev": 2.21}], "states_in_hse06": [{"charge": "0", "unpaired_electrons": 1, "carriers": "on or beside the defect", "lowest_of_the_charges_tried_at_fermi_levels": "below 0.84 eV", "formation_energy_in_hse06_ev": -0.31, "formation_energy_in_r2scan_ev": -0.61, "bonds_of_the_added_F": "Ta at 1.92 Å", "atoms_with_most_spin": [{"atom": "O32", "spin": 0.65, "from_the_added_atom_angstrom": 2.5, "bonds": "Ta at 1.97, Ta at 2.08 Å"}, {"atom": "O66", "spin": 0.33, "from_the_added_atom_angstrom": 4.2, "bonds": "Ta at 1.88, Ta at 2.12 Å"}], "other_minima": [{"uncorrected_energy_over_this_in_hse06_ev": 0.08, "unpaired_electrons": 1}], "unpaired_electrons_tried_in_either_method": [1], "starts": {"HSE06": 2, "r²SCAN": 21}, "largest_force_ev_per_angstrom": 0.038, "relaxed_positions_of_atoms_that_moved_over_0.15_angstrom": {"O5": [1.36, 10.9, 1.79], "O7": [8.95, 10.7, 1.92], "O10": [9.88, 7.59, 3.76], "O12": [9.56, 8.21, 9.05], "O18": [5.72, 1.65, 1.23], "O23": [9.6, 5.98, 5.5], "O28": [6.83, 10.37, 12.31], "O32": [9.74, 8.97, 0.29], "O33": [0.85, 9.54, 8.39], "O36": [0.06, 6.72, 10.48], "O37": [0.61, 1.73, 3.12], "O38": [0.96, 6.02, 2.93], "O43": [8.17, 7.25, 7.06], "O45": [2.13, 7.54, 9.27], "O48": [7.81, 6.28, 9.89], "O52": [0.41, 8.35, 1.59], "O56": [10.19, 5.81, 1.71], "O57": [8.02, 1.29, 0.29], "O58": [3.19, 0.91, 3.84], "O60": [0.45, 0.98, 5.35], "O65": [7.78, 9.08, 5.04], "O66": [10.66, -0.17, -0.19], "O71": [10.76, 9.98, 3.72], "O72": [1.93, 9.73, 10.73], "O73": [10.47, 8.87, 6.45], "O74": [8.75, 4.62, 7.54], "O75": [5.79, 7.98, 6.32], "Ta76": [8.58, 10.4, 11.14], "Ta86": [0.75, 6.36, 0.96], "Ta95": [9.94, 8.98, 2.36], "Ta99": [10.46, 4.65, 6.78], "Ta101": [9.15, 7.93, 5.58], "Ta102": [1.43, 0.1, 3.76], "Ta105": [2.28, 9.3, 1.46], "F106": [8.18, 8.24, 2.09]}}, {"charge": "−1", "unpaired_electrons": 0, "lowest_of_the_charges_tried_at_fermi_levels": "above 0.84 eV", "formation_energy_in_hse06_ev": 0.53, "formation_energy_in_r2scan_ev": -0.4, "correction_included_in_hse06_ev": -0.01, "bonds_of_the_added_F": "Ta at 1.90 Å", "other_minima": [{"uncorrected_energy_over_this_in_hse06_ev": 0.32, "unpaired_electrons": 0}], "unpaired_electrons_tried_in_either_method": [0], "starts": {"HSE06": 3, "r²SCAN": 13}, "largest_force_ev_per_angstrom": 0.017, "relaxed_positions_of_atoms_that_moved_over_0.15_angstrom": {"O5": [1.39, 10.93, 1.79], "O8": [0.65, 0.91, 8.26], "O10": [9.97, 7.55, 3.84], "O12": [9.55, 8.23, 9.12], "O23": [9.54, 5.92, 5.53], "O26": [0.4, 5.07, 5.01], "O28": [6.87, 10.31, 12.35], "O29": [2.93, 4.06, 9.34], "O32": [9.49, 8.79, 0.49], "O33": [0.84, 9.56, 8.42], "O36": [0.06, 6.72, 10.49], "O37": [0.59, 1.73, 3.12], "O38": [0.97, 5.96, 2.93], "O43": [8.2, 7.24, 7.12], "O44": [1.85, 1.93, 10.74], "O45": [2.11, 7.55, 9.26], "O48": [7.8, 6.27, 9.93], "O52": [0.41, 8.34, 1.6], "O56": [10.19, 5.85, 1.75], "O58": [3.18, 0.92, 3.83], "O60": [0.44, 0.97, 5.35], "O65": [7.83, 9.08, 5.13], "O66": [10.65, -0.03, -0.26], "O71": [10.79, 9.97, 3.69], "O72": [1.91, 9.75, 10.73], "O73": [10.5, 8.85, 6.5], "O74": [8.74, 4.59, 7.59], "Ta84": [7.7, 7.93, 8.81], "Ta86": [0.74, 6.38, 0.98], "Ta95": [9.84, 8.93, 2.39], "Ta99": [10.44, 4.64, 6.81], "Ta101": [9.17, 7.91, 5.63], "Ta102": [1.41, 0.09, 3.76], "Ta105": [2.24, 9.31, 1.46], "F106": [8.04, 8.32, 2.55]}}]}